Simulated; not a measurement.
{"material": "amorphous C₄₄Si₃₆H₂₀ at 2.317 g/cm³", "family": "covalent amorphous films", "design": {"base": "C", "second": "Si", "second_percent": 36, "third": "H", "third_percent": 20, "fourth": null, "fourth_percent": 0, "packing": 94}, "nominal_atomic_percent": {"C": 44.0, "H": 20.0, "Si": 36.0}, "method": "One cell of this glass, which learned potentials quenched from the melt and DFT then relaxed. One cell's values scatter about the glass's. Springs hindered gas molecules from forming while it was hot, and where there is Si they also hinder any O from bonding to C or H. The density is an input. So fast a quench leaves far more dangling bonds than a real film has, and the composition may really crystallise or unmix. VASP then calculated the cells in r²SCAN+rVV10 at one k-point, without spin. A cell counts as relaxed if no force is over 0.15 eV/Å. A learned potential proposes how the ions follow a strain or a field, and directions in which it slides are pinned. That can leave one cell's modulus a fifth too high. The moduli are Voigt's averages, an upper bound. Neighbours are counted within 0.4 Å of the sum of their covalent radii but not across four-membered rings, and their means are over the atoms other than hydrogen. The mean bond length averages each kind of bond's median, and leaves out bonds to hydrogen. The formation energy is from the elements' crystals and molecules, whose runs had their own cutoff and k-meshes, with no correction. The electrons' responses are plain r²SCAN's. The spectrum is of independent electrons on a finer mesh, with the empty bands raised by HSE06's shift. The index is at 633 nm, from ε∞ in a finite field, with that spectrum's dispersion. A defect's absorption can pull a cell's index below √ε∞.", "check_against_measurements": {"summary": "Against measurements on deposited films, at their measured densities, this method's mean error, and its root-mean-square error in a change, were: Young's modulus 15% high and 31% (9 cases, and 4 with no value); index 31% high and 76% (10 cases, and 7 with no value); dielectric constant κ 4% low and 23% (13 cases, and 1 with no value). Over amorphous materials of all sorts, they were 1% high and 2% for 50 bond lengths, and 1% high and 13% for 53 coordination numbers. The index did no better than predicting no change. No formation energy or thermal conductivity was compared.", "properties": {"Young's modulus": {"bar": "missed, with an error in a change of 31%, against a bar of 22% and 143% for predicting no change", "least_change_taken_as_resolved": "37%"}, "dielectric constant κ": {"bar": "missed, with an error in a change of 23%, against a bar of 15% and 40% for predicting no change", "least_change_taken_as_resolved": "27%"}, "mean bond length": {"bar": "missed, with an error in a change of 2.7% among films, against a bar of 2% and 22% for predicting no change", "least_change_taken_as_resolved": "4%"}, "mean coordination number": {"bar": "missed, with an error in a change of 13% (15% among films), against a bar of 10% and 69% for predicting no change", "least_change_taken_as_resolved": "17%"}}, "failed": {"refractive index": "an error in a change of 76%, against a bar of 3.5% and 18% for predicting no change"}}, "atoms_in_the_cell": {"C": 50, "H": 22, "Si": 41}, "density_g_per_cm3": 2.317, "youngs_modulus_gpa": 203.554, "mean_coordination": 3.934, "mean_bond_length_angstrom": 1.904, "formation_energy_ev_per_atom": 0.078, "pressure_gpa": -7.156, "bulk_modulus_gpa": 98.7, "shear_modulus_gpa": 88.021, "failures": [], "structure_from_the_learned_potential": {"cubic_cell_side_angstrom": 10.834, "positions_angstrom": {"C": [[5.535, 2.615, 0.423], [7.513, 5.941, 5.964], [1.428, 8.716, 2.797], [2.464, 4.956, 6.49], [7.47, 7.237, 9.146], [5.043, 8.195, 2.162], [3.578, 0.998, 9.384], [7.101, 10.42, 2.502], [8.241, 2.872, 6.489], [2.895, 7.453, 5.433], [2.574, 7.242, 8.213], [0.658, 4.269, 9.549], [6.323, 0.545, 9.081], [0.494, 3.085, 4.84], [6.145, 0.876, 5.066], [6.681, 10.478, 1.032], [2.178, 4.979, 3.37], [1.399, 0.855, 2.475], [10.577, 3.057, 2.1], [3.355, 10.412, 4.577], [6.166, 1.803, 8.141], [3.462, 2.082, 6.402], [1.266, 0.476, 7.489], [3.669, 0.028, 1.385], [0.682, 1.392, 10.345], [0.935, 6.376, 0.72], [8.985, 2.19, 9.328], [3.88, 4.092, 9.072], [2.696, 3.159, 0.867], [7.981, 4.055, 3.539], [10.654, 6.943, 6.665], [5.014, 5.21, 4.346], [7.583, 2.847, 2.753], [4.542, 8.824, 10.033], [7.205, 6.867, 2.918], [4.186, 2.343, 3.293], [8.523, 1.897, 10.79], [9.383, 1.061, 4.43], [6.182, 8.595, 4.926], [2.322, 6.297, 0.198], [10.28, 6.014, 3.308], [5.103, 6.691, 7.769], [5.772, 5.947, 0.062], [4.263, 9.88, 7.104], [1.623, 9.484, 10.422], [8.814, 5.052, 0.76], [6.989, 4.582, 8.928], [5.576, 4.05, 5.289], [0.56, 1.934, 7.319], [5.013, 4.86, 2.748]], "H": [[5.314, 4.344, 6.317], [0.647, 9.351, 3.27], [9.913, 6.378, 9.585], [10.151, 6.447, 4.303], [0.689, 4.863, 8.625], [0.539, 10.525, 7.254], [7.196, 10.778, 8.785], [9.076, 1.019, 0.323], [8.146, 8.08, 9.045], [4.132, 8.225, 2.785], [10.701, 0.697, 10.57], [9.956, 8.127, 1.677], [10.301, 7.218, 7.659], [2.186, 5.821, 2.663], [7.346, 9.815, 0.438], [9.004, 1.21, 8.821], [8.473, 6.443, 5.869], [0.574, 9.179, 10.293], [10.174, 6.007, 6.388], [7.066, 8.77, 5.565], [10.353, 7.722, 5.964], [3.055, 6.415, 1.009]], "Si": [[9.956, 2.152, 5.823], [8.859, 3.182, 1.319], [8.565, 5.623, 2.635], [5.481, 4.249, 10.085], [1.905, 10.111, 1.435], [3.225, 0.756, 3.052], [7.701, 3.054, 8.311], [6.363, 6.663, 4.636], [6.634, 8.735, 3.105], [5.619, 7.357, 9.573], [4.772, 2.369, 5.033], [1.643, 6.677, 6.736], [2.703, 7.961, 9.929], [1.829, 0.308, 9.367], [7.494, 4.182, 5.298], [4.723, 10.371, 8.903], [3.61, 5.549, 7.942], [1.767, 3.116, 6.261], [2.909, 0.267, 6.43], [6.921, 1.595, 6.481], [5.754, 3.121, 2.273], [0.392, 4.351, 3.431], [2.589, 8.778, 4.247], [3.858, 1.687, 0.306], [10.814, 1.698, 3.469], [5.128, 10.098, 5.374], [7.697, 0.971, 3.625], [3.895, 7.999, 7.067], [5.664, 6.398, 1.856], [4.953, 9.585, 0.923], [2.414, 4.424, 10.312], [0.01, 2.565, 9.066], [10.463, 5.472, 10.646], [1.118, 2.197, 1.155], [6.755, 1.217, 10.822], [0.284, 7.301, 2.143], [4.197, 2.347, 8.192], [3.174, 5.611, 4.855], [3.373, 3.866, 2.516], [7.583, 5.728, 10.315], [6.865, 6.095, 7.73]]}}, "structure_relaxed_by_dft": {"cubic_cell_side_angstrom": 10.834, "positions_angstrom": {"C": [[5.547, 2.621, 0.419], [7.528, 5.938, 5.968], [1.441, 8.722, 2.79], [2.447, 4.945, 6.489], [7.463, 7.268, 9.154], [5.026, 8.197, 2.175], [3.583, 1.002, 9.387], [7.096, 10.405, 2.501], [8.25, 2.857, 6.509], [2.903, 7.458, 5.421], [2.575, 7.241, 8.205], [0.658, 4.276, 9.552], [6.334, 0.542, 9.064], [0.5, 3.08, 4.832], [6.159, 0.879, 5.06], [6.694, 10.463, 1.02], [2.175, 4.979, 3.372], [1.408, 0.853, 2.475], [10.579, 3.059, 2.111], [3.368, 10.414, 4.572], [6.142, 1.835, 8.142], [3.455, 2.073, 6.397], [1.254, 0.474, 7.488], [3.68, 0.03, 1.375], [0.69, 1.403, 10.351], [0.922, 6.395, 0.71], [8.989, 2.184, 9.325], [3.881, 4.096, 9.063], [2.701, 3.16, 0.864], [7.981, 4.061, 3.555], [10.651, 6.938, 6.656], [5.014, 5.199, 4.363], [7.596, 2.839, 2.762], [4.531, 8.827, 10.034], [7.196, 6.846, 2.919], [4.196, 2.341, 3.292], [8.534, 1.895, 10.788], [9.383, 1.043, 4.444], [6.179, 8.592, 4.93], [2.341, 6.312, 0.196], [10.281, 6.017, 3.314], [5.111, 6.694, 7.76], [5.768, 5.951, 0.07], [4.254, 9.888, 7.107], [1.622, 9.49, 10.422], [8.815, 5.049, 0.772], [7.0, 4.597, 8.936], [5.578, 4.042, 5.315], [0.567, 1.942, 7.328], [5.015, 4.854, 2.762]], "H": [[5.315, 4.318, 6.354], [0.665, 9.364, 3.271], [9.828, 6.301, 9.548], [10.14, 6.447, 4.312], [0.688, 4.871, 8.623], [0.514, 10.525, 7.258], [7.202, 10.771, 8.745], [9.094, 1.026, 0.345], [8.118, 8.132, 9.052], [4.102, 8.236, 2.786], [10.712, 0.698, 10.582], [9.939, 8.168, 1.721], [10.306, 7.202, 7.661], [2.196, 5.797, 2.635], [7.38, 9.843, 0.4], [9.016, 1.207, 8.793], [8.485, 6.444, 5.845], [0.564, 9.198, 10.293], [10.177, 5.995, 6.378], [7.077, 8.771, 5.555], [10.338, 7.724, 5.962], [3.072, 6.376, 1.025]], "Si": [[9.962, 2.159, 5.82], [8.866, 3.178, 1.315], [8.577, 5.627, 2.636], [5.481, 4.255, 10.083], [1.914, 10.116, 1.433], [3.244, 0.749, 3.048], [7.689, 3.053, 8.33], [6.361, 6.658, 4.648], [6.628, 8.73, 3.105], [5.601, 7.358, 9.576], [4.758, 2.369, 5.038], [1.647, 6.679, 6.723], [2.702, 7.957, 9.932], [1.835, 0.311, 9.377], [7.494, 4.173, 5.329], [4.724, 10.37, 8.899], [3.611, 5.557, 7.933], [1.773, 3.109, 6.258], [2.898, 0.257, 6.418], [6.903, 1.605, 6.492], [5.764, 3.12, 2.272], [0.396, 4.354, 3.428], [2.607, 8.777, 4.225], [3.863, 1.693, 0.305], [10.817, 1.689, 3.477], [5.128, 10.1, 5.379], [7.684, 0.968, 3.647], [3.904, 7.998, 7.056], [5.646, 6.394, 1.867], [4.957, 9.578, 0.909], [2.42, 4.435, 10.315], [0.009, 2.576, 9.075], [10.458, 5.477, 10.643], [1.121, 2.207, 1.167], [6.765, 1.213, 10.815], [0.278, 7.314, 2.138], [4.185, 2.35, 8.189], [3.162, 5.607, 4.859], [3.37, 3.866, 2.514], [7.597, 5.745, 10.321], [6.879, 6.111, 7.731]]}}, "run_times": ["melt and quenches on learned NEPs in LAMMPS, and an anneal on PET-MAD-S 1.6, 6 runs (113 to 120 atoms): 4,534 to 6,328 s each on 4 vCPUs (AMD EPYC).", "r²SCAN+rVV10 relaxation in VASP, 6 runs (113 to 120 atoms): 356 to 915 s each on 16 vCPUs (AMD EPYC, Intel Xeon).", "r²SCAN response to a field in VASP, with no result, 3 runs: 85 to 101 s each on 16 vCPUs (AMD EPYC, Intel Xeon).", "r²SCAN+rVV10 elastic constants in VASP, 6 runs (113 to 120 atoms): 791 to 1,585 s each on 16 vCPUs (AMD EPYC, Intel Xeon).", "HSE06 levels in VASP, 4 runs (119 to 120 atoms): 122 to 997 s each on 16 vCPUs (AMD EPYC).", "r²SCAN optical spectrum in VASP, 4 runs (119 to 120 atoms): 503 to 1,990 s each on 16 vCPUs (AMD EPYC, Intel Xeon).", "r²SCAN response to a field in VASP (119 atoms): 1,242 s on 16 vCPUs (AMD EPYC).", "r²SCAN+rVV10 force constants in VASP (119 atoms): 1,493 s on 16 vCPUs (AMD EPYC)."]}